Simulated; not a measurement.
{"formula": "Sc3AlO", "space_group": "Cmcm", "property": "phonon-limited electrical resistivity", "method": {"name": "Harmonic phonons and their coupling to the electrons by linear response in r²SCAN, without spin–orbit coupling, and then the Boltzmann equation, whose result our own script scales to the converged plasma energy", "program": "dft", "known_error": "In our tests it gave 0.35 to 1.6 times the measured resistivities of 37 compounds, and typically 0.85 times."}, "notes": ["The mesh of phonons stands for a supercell 12 Å wide. The electrons' smearing of 0.4 eV, with which the phonons were calculated, can hide a weak charge-density wave. For the sums over the Fermi surface, the phonons and their coupling were interpolated onto a much denser mesh.", "The resistivity that is given without an axis is the inverse of the conductivity's mean over directions, the mean free path is a mean too, and the plasma energy a root mean square.", "Spin fluctuations are left out, and if they are strong here they would add to the resistivity.", "In our tests on 20 superconductors, λ in r²SCAN was typically 1.5 times the value inferred from experiment."], "caution": "Some of these results are doubtful; see the notes after them.", "values": {"resistivity_300K_microohm_cm": 38, "resistivity_by_axis_300K_microohm_cm": {"a": 19, "b": 150, "c": 54}, "resistivity_rise_300K_percent_per_K": 0.39, "resistivity_77K_microohm_cm": 4.1, "resistivity_of_8nm_wire_along_best_of_three_axes_300K_microohm_cm": 24, "current_weighted_mean_free_path_300K_nm": 4.4, "drude_lifetime_300K_fs": 12, "electronic_thermal_conductivity_by_wiedemann_franz_300K_W_per_m_K": 19, "plasma_energy_eV": 3.3, "plasma_energy_by_axis_eV": {"a": 4.9, "b": 1.6, "c": 2.5}, "root_mean_square_fermi_speed_1e6_m_per_s": 0.34, "states_of_both_spins_at_fermi_level_per_eV_per_atom": 0.64, "electron_phonon_coupling_lambda": 0.32, "transport_electron_phonon_coupling": 0.39, "phonon_energy_below_which_half_of_the_transport_coupling_lies_meV": 24, "phonon_energy_below_which_half_of_the_resistivity_at_77K_lies_meV": 20}, "structure": {"cell": {"a": 3.318, "b": 11.557, "c": 8.924}, "sites": [["Sc", "4c", 0, 0.0379, 0.25], ["Sc", "8f", 0, 0.3741, 0.0391], ["Al", "4c", 0, 0.7455, 0.25], ["O", "4a", 0, 0, 0]], "relaxed_in": "r²SCAN", "starting_structure": "a calculated one from the Alexandria database"}, "ground_state": {"method": "r²SCAN", "program": "dft", "energy_above_hull_meV_per_atom": 39, "magnetic_order": "none"}, "notes_on_the_results": {"notes": ["In μΩ cm, the resistivity is 1207 times the transport coupling, λ_tr, over the square of the plasma energy in eV, times 0.91 for how fully 300 K excites the phonons, and times 0.97 for the rest: the current favours the states that scatter least, and the bands change within kT of the Fermi level. The rise with temperature and the value at 77 K are by Ziman's formula, which at 77 K lay 10 to 80% above the full Boltzmann equation in our tests.", "The wire is a square one along a, the best of three directions at right angles, whose walls scatter every electron diffusely. Wires in other directions may differ: in our two tests on cubic metals, they gave up to 7% more in NiAl, and about twice as much in ReO₃.", "The mean free path isn't scaled to the converged plasma energy, and its convergence with the mesh for the Fermi surface wasn't checked. With an eighth of the points on the mesh for the Fermi surface, the resistivity comes out within 1%, and the wire's differs by 1%. The full mesh's density of states is within 3% of the converged one. The phonons' own mesh wasn't refined. At q = (0, 0, 0.5), q = (0, 1, 0), q = (0.5, 0.5, 0) and q = (0.5, 0.5, 0.5) in the reciprocal axes of the cell that is given, where a distortion would double the primitive cell, the phonons are merely interpolated, so an instability there could be missed.", "The remaining notes are on the crystal's structure and ground state.", "The crystal lies 39 meV per atom above another structure of this formula, one from OQMD in space group Pm-3m."]}, "run_times": {"this_property": ["r²SCAN single point, 2 runs (10 atoms): 10 s (81 k-points) and 35 s (600 k-points) on 4 vCPUs (Intel Xeon).", "r²SCAN relaxation (10 atoms, 288 k-points, 2 steps): 11 s on 16 vCPUs (Intel Xeon).", "r²SCAN DFPT electron–phonon coupling with its ground state, Boltzmann resistivity and Eliashberg equations (10 atoms, 270 k-points, 10-point q-mesh, 5,120-point fine k- and q-mesh): 61 min on 60 vCPUs (Intel Xeon).", "Together these used 61 vCPU-hours."]}}